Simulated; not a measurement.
{"formula": "C22H16N2O8", "space_group": "P-1", "property": "band gap", "method": {"name": "HSE06, without phonons or spin–orbit coupling, but for the values that name the coupling", "program": "dft", "known_error": ""}, "notes": ["Coordinates of k are in the reciprocal axes of the conventional cell."], "values": {"band_gap_eV": 3.23, "gap_type": "direct", "valence_top_at": "zone-boundary point k = (0.5, −0.5, 0)", "conduction_bottom_at": "zone-boundary point k = (0.5, −0.5, 0)", "least_direct_gap_eV": 3.23, "band_gap_with_spin_orbit_eV": 3.23}, "structure": {"cell": {"a": 3.702, "b": 11.035, "c": 11.984, "alpha": 113.19, "beta": 97.03, "gamma": 88.91}, "sites": [["C", "2i", 0.011, 0.0271, 0.0614], ["C", "2i", 0.0812, 0.5673, 0.426], ["C", "2i", 0.0984, 0.9682, 0.7392], ["C", "2i", 0.1128, 0.5553, 0.6284], ["C", "2i", 0.116, 0.0385, 0.8663], ["C", "2i", 0.1858, 0.6169, 0.5517], ["C", "2i", 0.2047, 0.6513, 0.3629], ["C", "2i", 0.2306, 0.0257, 0.6688], ["C", "2i", 0.2596, 0.1685, 0.9167], ["C", "2i", 0.266, 0.6327, 0.7611], ["C", "2i", 0.384, 0.2214, 0.8415], ["H", "2i", 0.0134, 0.1318, 0.3032], ["H", "2i", 0.0153, 0.5109, 0.809], ["H", "2i", 0.1303, 0.1251, 0.1131], ["H", "2i", 0.2363, 0.9734, 0.5713], ["H", "2i", 0.2824, 0.2278, 0.014], ["H", "2i", 0.3426, 0.7087, 0.5922], ["H", "2i", 0.4818, 0.1897, 0.6641], ["H", "2i", 0.4976, 0.6802, 0.1266], ["O", "2i", 0.1777, 0.606, 0.2473], ["O", "2i", 0.181, 0.5982, 0.8469], ["O", "2i", 0.3425, 0.7639, 0.4289], ["O", "2i", 0.4678, 0.7289, 0.7856], ["N", "2i", 0.3695, 0.1496, 0.7207]], "relaxed_in": "r²SCAN+rVV10", "starting_structure": "a measured one from the Crystallography Open Database"}, "ground_state": {"method": "r²SCAN+rVV10", "program": "dft", "energy_above_hull_meV_per_atom": 208, "band_gap_eV": 2.4, "magnetic_order": "none"}, "notes_on_the_results": {"notes": ["Spin–orbit coupling doesn't change the gap in r²SCAN on this structure, and so is taken not to change HSE06's.", "The remaining notes are on the crystal's structure and ground state.", "Its volume ends 6% smaller than in the measured structure from which it began. The calculation leaves out thermal and zero-point expansion."]}, "run_times": {"this_property": ["HSE06 single point with band energies (48 atoms, 24 k-points, bands at 7 k-points): 36 s on 32 vCPUs (AMD EPYC).", "r²SCAN single point, 2 runs (48 atoms): 12 s (24 k-points) and 17 s (90 k-points) on 16 vCPUs.", "r²SCAN single point with band energies, 2 runs (48 atoms, 24 k-points): 13 s (bands at 45 k-points) and 16 s (bands at 106 k-points) on 16 vCPUs.", "r²SCAN+SOC single point with band energies (48 atoms, 24 k-points, with a search for the band edges over many further k-points): 21 s on 16 vCPUs (AMD EPYC).", "Together these used 40 vCPU-minutes.", "Of these, the runs added for a study of the band edges with spin–orbit coupling (methods run: r²SCAN, r²SCAN+SOC) used 21 vCPU-minutes.", "A calculation may also rest on runs that weren't added for it."]}}